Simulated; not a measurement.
{"formula": "Ba3La2PuTe6", "space_group": "C2/m", "property": "plasma frequency and Fermi velocity", "method": {"name": "r²SCAN+rVV10", "program": "The DFT code and BoltzTraP2 26.3.1", "known_error": "In our tests on 28 metals, its plasma frequencies missed the measured ones by 13% in the median and were mostly too high, most of all in the magnets Fe and FeSn, at 1.7 and 2.6 times the measured."}, "notes": ["BoltzTraP2 interpolated the bands from 2480 irreducible k-points. The sums over the Fermi surface are at 300 K, without spin–orbit coupling. The plasma frequency is Drude's, unscreened. All electrons are taken to have one mean free path λ, which isn't calculated. Correlations that make electrons heavier are left out.", "In reality an actinide's 5f bands are much changed by spin–orbit coupling and by correlation, which are left out, so these figures are only a rough guide wherever those bands reach the Fermi level.", "These are the figures of the magnetic order that is given, and can change much with that order.", "The remaining notes are on the crystal's structure and ground state.", "A partly filled 5f shell has several states in r²SCAN, and a calculation can end in one that is up to 0.1 eV per atom above the lowest, with another gap and another ranking of the magnetic orders. In our tests, r²SCAN's volumes for metals with moments on plutonium ran from 6% too small to 10% too large.", "The ground state's moments on plutonium are the spins alone, without the orbital moments that spin–orbit coupling brings. The real moments on plutonium, and their order, may be quite different, and in many such metals they vanish.", "DFT can miss strong correlation in the 5f bands of plutonium, so the real states at the Fermi level may be quite different.", "r²SCAN+rVV10 can give a metal moments that are too large, or that the real one lacks, and can choose the wrong order."], "caution": "The crystal's structure or ground state is in some doubt; see the notes after the results.", "structure": {"cell": {"a": 20.751, "b": 4.686, "c": 9.559, "beta": 104.69}, "sites": [["Ba", "2a", 0, 0, 0], ["Ba", "4i", 0.3329, 0, 0.6658], ["La", "4i", 0.3339, 0, 0.1673], ["Pu", "2c", 0, 0, 0.5], ["Te", "4i", 0.1609, 0, 0.5935], ["Te", "4i", 0.1712, 0, 0.073], ["Te", "4i", 0.4959, 0, 0.2646]], "relaxed_in": "r²SCAN+rVV10", "starting_structure": "a calculated one from the Alexandria database"}, "values": {"plasma_frequency_eV": 2.8, "rms_fermi_velocity_1e5_m_per_s": 4.8, "resistivity_times_mean_free_path_1e-16_ohm_m2": 32.9, "lowest_plasma_frequency_eV": 2.67, "highest_plasma_frequency_eV": 2.87, "resistivity_times_mean_free_path_along_best_axis_1e-16_ohm_m2": 31.2, "resistivity_times_mean_free_path_along_worst_axis_1e-16_ohm_m2": 35.1, "spin_polarisation_of_current_percent": -10}, "ground_state": {"method": "r²SCAN+rVV10", "program": "dft", "energy_above_hull_meV_per_atom": 29, "magnetic_order": "ferromagnetic", "kind_of_order_is_decided_in_this_method": false}, "notes_on_the_results": {"notes": ["The plasma frequency is 2.87 eV along b, 2.86 at 3° from the normal to the bc plane and 2.67 at 3° from c, with a root mean square of 2.80.", "The resistivity times λ is 31.2 × 10⁻¹⁶ Ω m² along b, 32.8 at 14° from the normal to the bc plane and 35.1 at 14° from c, with a harmonic mean of 32.9.", "The mean plasma frequency is 1.88 eV for the majority spin and 2.08 eV for the minority spin, which add in squares. In these sums the two spins have 0.30 and 0.19 states per eV and atom, with root-mean-square velocities of 4.13 and 5.68 × 10⁵ m/s. With one relaxation time, the current's spin polarisation is 10%, in favour of the minority spin.", "The remaining notes are on the crystal's structure and ground state.", "The magnetic order is undecided, since the states that were compared may fill their orbitals differently."]}, "run_times": {"this_property": ["r²SCAN+rVV10 single point with band energies, 31 runs (12 atoms, 240 k-points, spin-polarised): from 3.6 min (bands at 144 k-points) to 15 min (bands at 620 k-points) on 16 vCPUs (Intel Xeon), summing to 4.5 h.", "BoltzTraP2, band interpolation and Boltzmann transport, 5 runs (12 atoms, 11 bands): from 3 s (58 irreducible k-points) to 57 s (2,480 irreducible k-points) on 4 vCPUs, summing to 77 s.", "Together these used 72 vCPU-hours."]}}